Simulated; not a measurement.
{"formula": "CaMn(PO4)2", "space_group": "C2/m", "property": "electric field gradients and quadrupole couplings", "method": {"name": "r²SCAN+U (U = 1.7 eV on Mn)", "program": "dft", "known_error": "In our tests on 74 crystals, none a known magnet or with a U, 83 quadrupole couplings lay typically 10% from the measured ones, but small ones can be far off, and in four salts with nearly degenerate d orbitals Fe's Mössbauer splittings were mostly 1.6 to 3 times too large."}, "notes": ["The gradients are for atoms at rest. Vzz is the tensor's principal value of largest size. A coupling is the size of eQVzz/h, for the isotope's tabulated quadrupole moment Q (Stone, IAEA, INDC(NDS)-0833, 2021). A site's number counts its element's sites in the structure's order.", "The gradients are those of the magnetic state, whose order, uneven filling of the orbitals or slight distortion can give a site a gradient or an asymmetry that the structure's symmetry forbids. Where it makes a site's atoms differ, the largest is given. An NQR line leaves out the hyperfine field of that order, which would split it.", "The remaining notes are on the crystal's structure and ground state.", "In our tests on oxides, the gap in r²SCAN with a U missed measured ones by 0.5 eV on average, and was about as often too wide as too narrow.", "r²SCAN+U can choose the wrong magnetic order, or give one to a crystal that really has none."], "values": {"sites": {"Ca": {"Vzz_1e21_V_per_m2": -3.75, "asymmetry": 0.75, "isotope": "43Ca", "quadrupole_coupling_size_MHz": 3.7, "highest_NQR_line_MHz": 0.744}, "Mn": {"Vzz_1e21_V_per_m2": -4.02, "asymmetry": 0.13, "Vzz_axis": "towards a neighbouring O", "isotope": "55Mn", "quadrupole_coupling_size_MHz": 32.0, "highest_NQR_line_MHz": 9.58}, "P": {"Vzz_1e21_V_per_m2": -3.04, "asymmetry": 0.05}, "O1": {"Vzz_1e21_V_per_m2": 11.4, "asymmetry": 0.53, "isotope": "17O", "quadrupole_coupling_size_MHz": 7.05, "highest_NQR_line_MHz": 2.02}, "O2": {"Vzz_1e21_V_per_m2": 7.6, "asymmetry": 0.3, "isotope": "17O", "quadrupole_coupling_size_MHz": 4.7, "highest_NQR_line_MHz": 1.39}, "O3": {"Vzz_1e21_V_per_m2": 10.5, "asymmetry": 0.64, "isotope": "17O", "quadrupole_coupling_size_MHz": 6.53, "highest_NQR_line_MHz": 1.83}}}, "structure": {"cell": {"a": 7.771, "b": 5.142, "c": 6.946, "beta": 92.45}, "sites": [["Ca", "2a", 0, 0, 0], ["Mn", "2c", 0, 0, 0.5], ["P", "4i", 0.3637, 0, 0.7163], ["O", "4i", 0.2356, 0, 0.5435], ["O", "4i", 0.2932, 0, 0.9141], ["O", "8j", 0.0201, 0.2528, 0.3003]], "relaxed_in": "r²SCAN+U (U = 1.7 eV on Mn)", "starting_structure": "a calculated one from the Open Quantum Materials Database"}, "ground_state": {"method": "r²SCAN+U", "program": "dft", "energy_above_hull_meV_per_atom": 0, "magnetic_order": "antiferromagnetic"}, "notes_on_the_results": {"notes": ["By Löwdin's projections, Mn's d orbitals hold 4.88 electrons, and dxy + dx²−y² − (dxz + dyz)/2 − dz² is −0.03, with z along the axis of Vzz. These counts move charge from anions to cations, so they compare only between sites with like neighbours, and to about 0.03 electron. A positive imbalance makes Vzz more positive, but uneven p orbitals, which aren't counted, often outweigh it."]}, "run_times": {"this_property": ["r²SCAN+U single point with electric field gradients (24 atoms, 144 k-points, spin-polarised): 35 s on 16 vCPUs (AMD EPYC).", "r²SCAN+U single point (24 atoms, 144 k-points, spin-polarised): 31 s on 16 vCPUs (AMD EPYC).", "Together these used 18 vCPU-minutes."]}}